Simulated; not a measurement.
{"film": "amorphous In–Ga–Zn oxide (In:Ga:Zn = 2:2:1)", "defect": "one added H", "series": "Added H atoms in amorphous In–Ga–Zn oxide (In:Ga:Zn = 2:2:1), from site to site", "method": "Plane-wave PAW DFT in our DFT code, at the one k-point (¼, ¼, ¼) and at the film's own fixed lattice. r²SCAN found the structures, with the middle of a smooth cutoff at 330 eV in the searches and then at 540 eV. HSE06, DD-PBE0 and HISS are single points at those structures, at 510 eV. DD-PBE0 has 1/ε∞ = 0.278 of exact exchange, by the film's calculated ε∞, and HISS is a double range-separated hybrid. An even number of electrons was relaxed without spin, and then tested for a lower magnetic state in r²SCAN, but in the hybrids only at saddles with a narrow gap. \"HSE06, relaxed\" is no single point, but has each structure converged again in HSE06. At each charge DFT relaxed starting structures about the site, and for a full shell that stayed there a learned potential proposed more. The lowest form at the site was taken, which needn't be the lowest in the cell. Where hops were searched, it then settled, step by step, into any lower minimum that it reaches with its electrons kept, either over less than 0.2 eV or, if that minimum is no hop away, by a way no higher than its lowest hop. Values are for the settled form unless they say otherwise. H was searched throughout one sphere, of radius 3.5 Å about an O, so its forms lie at different places. At +1 it's a hydroxyl. At −1 it was searched as H⁻ on metal, and separately as a hydroxyl beside two electrons that metals trap within 4.2 Å of the H, and a level takes the lower of those in each method unless it says otherwise. That second search mostly began by drawing two metals together as the O between them made way. It had no learned potential, hops or settling, so how fast its form arises is unknown, and charge 0 wasn't started from it. A formation energy has the Fermi level at the conduction edge, counts O from ½O₂ and H from ½H₂ at rest, and has Kumagai and Oba's correction for a charge's images. A level (q/q′) is the Fermi level at which those charges tie. Levels are counted from the same method's conduction edge in the perfect cell, with its atoms at rest, so a negative one is in the gap and a positive one in the band. That edge is at Γ, from a 2×2×2 mesh. Electrons that spread over more than a quarter of the atoms are the band's, and give no value. Atoms' shares and charges, lengths and harmonic wavenumbers are r²SCAN's. A free energy adds the ideal gas and three modes for each atom that comes or goes, and no other change in the film's vibrations or edges. To see whether the glass itself had relaxed, each full shell's form was undone, with any missing O put back in the best of up to 25 holes. A form one hop away wasn't, and may include such a gain. It's the end of one of the lowest few hops, and others may end lower. In, Ga and Zn count as bonded to O within 2.65, 2.35 and 2.5 Å, and to H within 2.45, 2.2 and 2.25. A bond to O is broken or made if it passes that by 0.15 Å on both sides. Coordinates are in Å from the O, the vacant site, the H or the middle of two H.", "film's_making": "The film is modelled by 8 cubic, periodic and stoichiometric cells of 168 atoms, with no surface and no hydrogen of their own. A learned potential cooled each from a melt, at 10 K/ps from 1,900 to 700 K, at no pressure. r²SCAN relaxed the cells to zero pressure, though a cube keeps a shear stress of about 1 GPa, and aged them: it put a vacancy (neutral, and +2) or a proton at each O, or a hydride beside each metal atom, relaxed, undid that and relaxed again, and kept any form that was over 0.04 eV lower with no O–O or metal–metal bond. A wider search can still find lower ones. A sputtered or ALD film isn't made so, and its structure may differ.", "known_errors": "At 34 sites r²SCAN's search was repeated with twice the effort and another seed. Of their 60 forms, 49 kept their energy within 0.05 eV. Seven came out lower, by up to 0.4 eV (about 30% of r²SCAN's gap), and four higher, by up to 0.75. Forms in five compositions were relaxed again in cells eight times as large, in r²SCAN at the lower cutoff and with no new search. Some bare vacancies then gave their electrons to the band, and fell by 0.4 to 1.5 eV (30% of r²SCAN's gap or more), so the small cell can hold forms that a film wouldn't. They were all three neutral ones whose filled level lay within 0.3 eV of the conduction edge, three of 13 from there to 0.7, and seven of nine at +1 within 0.6, but none of 13 deeper forms. With electrons kept at the defect, 39 levels moved by 0.05 eV (root mean square; 4% of that gap), and 81 formation energies by 0.06, but 20 others, in which more than five atoms move over 0.5 Å, by 0.18 (15%). At the same structures, 16 r²SCAN levels differed in VASP by 0.04 eV, and 40 formation energies by 0.07 (root mean squares; 3 and 5% of the gap). From each method's conduction edge, 29 levels lay on average 0.57 eV higher in r²SCAN than in the RPA with G₀W₀'s edge, and 0.40 higher in HSE06 (19 and 14% of G₀W₀'s gap). DD-PBE0's and HISS's differed from the RPA's by 2 and 5% of it (root mean squares), though their gaps are 17% wider. Those tests were made before the hydroxyl was searched at −1. With about twice the starts its energy stayed within 0.05 eV at 17 of 24 sites, fell at six, by up to 0.3 eV (about 25% of r²SCAN's gap), and rose at one, by 0.4. A site then also starts from the whole cell's other minima, which lowered about one in eight, by a median of 0.3 eV and up to 1.2. Others may be missed by as much. In cells eight times as large, 20 forms with two electrons trapped beside one H were relaxed again too. Five of the nine whose filled level lay over r²SCAN's conduction edge or within 0.3 eV of it gave them to the band, but none of 11 deeper ones. With their electrons kept, their levels moved by 0.05 eV (root mean square; 3% of r²SCAN's gap). With the hydroxyl, 13 r²SCAN levels differed in VASP by 0.02 eV (2% of the gap), and 11 lay on average 0.57 eV over the RPA's, HSE06's 0.36 over, DD-PBE0's 0.04 under and HISS's 0.06 over (19, 12, 1 and 2% of G₀W₀'s gap). The correction for images puts its whole charge at the H, which by a model of two point charges lowers its level by about 0.02 eV.", "lab_check": "We found no measured thermodynamic level or formation energy of this defect in an amorphous film, so those and their trends with composition are unchecked. r²SCAN and HSE06 make H a shallow donor in crystalline ZnO, In₂O₃ and β-Ga₂O₃, as H or muonium is observed to be, while DD-PBE0 and HISS put its (+1/−1) level 0.3 eV under β-Ga₂O₃'s conduction edge. In dense amorphous InGaZnO₄ each method makes the lowest H⁺ stabler than the lowest H⁻ up to the conduction edge, in all eight cells, and in HSE06 no neutral atom was stable at any of 58 sites, as measured carriers and muons imply. A hydroxyl beside two trapped electrons, which was searched after that check, is stabler than the cell's lowest H⁺ at the edge in one of them in DD-PBE0 and HISS, and in none in r²SCAN or HSE06. With no bar set, H⁻'s filled level there (at the 50 or so sites where it stood out from the valence band) was on average 27% shallower in HSE06 than a measured state that grows with H but may be OH's, and 3 to 6% deeper in HISS and DD-PBE0. Five of hydrogen's harmonic wavenumbers in crystalline ZnO and In₂O₃ were 5.3% from measured ones in r²SCAN (root mean square, with the stretches' anharmonicity taken out), which just misses our bar of 5%. HSE06's gap of amorphous InGaZnO₄ is 21% under measured ones, and DD-PBE0's and HISS's are 8 to 9% over.", "cell": {"atoms": "In28 Ga28 Zn14 O98", "side_Å": 12.85, "film's_density_g/cm³": 5.88}, "site": "cell 7, site 144, an O that was chosen at random, apart from its cell's others, but its defect then led to a lower form of the cell, in which it needn't be a typical one", "cell's_gap_eV": {"r²SCAN": 1.22, "HSE06": 2.34, "DD-PBE0": 3.31, "HISS": 3.28, "HSE06, relaxed": 2.4}, "calculated_static_permittivity_in_the_correction": 12.5, "charges": [{"charge": "+1", "starting_structures": "55, of which 16 went to another place or bonding", "hydrogen_is": "a hydroxyl", "hydrogen": [{"nearest_O_Å": 1.034, "next_O_Å": 1.44, "between_those_O_Å": 2.47, "nearest_O's_metals": "Ga at 1.86 Å (4 O), In at 2.09 Å (6 O)", "Bader_charge_e": 0.64}], "from_the_chosen_site_Å": 3.44, "film's_change": {"furthest_move": "In by 0.85 Å", "move_over_0.5_Å": "2 In, 3 O and 1 Ga", "bonds_broken": "2 In–O and 1 Ga–O", "bonds_made": "2 In–O"}, "atoms_within_3.5_Å_xyz": "H 0.00 0.00 0.00; O 0.78 0.19 0.66; O -0.96 -0.33 -1.03; Ga -0.44 -2.22 -0.95; Ga 0.62 -0.28 2.45; In 1.96 1.61 -0.33; Ga -2.64 -0.63 -0.10; O -2.46 0.88 1.01; O 1.07 -1.59 -2.20; O -1.92 -2.27 0.34; O 0.16 2.85 -1.03; In -1.72 2.60 0.08; In -0.44 -0.47 -3.17; O -0.30 -1.78 2.75", "H's_wavenumbers_cm⁻¹": [2375, 1314, 1073], "of_which_the_images'_correction_in_r²SCAN_eV": 0.09}, {"charge": "0", "searched_without": "any start from the hydroxyl beside trapped electrons, which with one electron may be a form too, and the lowest", "starting_structures": "2, of which 1 trapped their charge elsewhere in the film and 1 gave electrons to the conduction band", "no_form": "r²SCAN found none here, and the hybrids weren't tried."}, {"charge": "−1", "searched_as": "H⁻ on metal", "starting_structures": "45, of which 5 went to another place or bonding and 7 gave electrons to the conduction band", "hydrogen_is": "H on metal", "hydrogen": [{"nearest_O_Å": 2.528, "its_metals": "In at 1.89 Å (5 O), In at 2.04 Å (5 O), In at 2.22 Å (5 O)", "Bader_charge_e": -0.47}], "from_the_chosen_site_Å": 2.42, "film's_change": {"furthest_move": "O by 0.23 Å"}, "atoms_within_3.5_Å_xyz": "H 0.00 0.00 0.00; In -0.87 -1.36 0.99; In 1.84 -0.56 -0.68; In -1.10 0.24 -1.92; O 0.89 -0.02 -2.37; O 0.44 -2.50 -0.58; O -1.58 2.02 -0.54; O -1.68 0.37 2.02; O 2.38 -0.19 1.26; O -2.51 -0.77 -0.65; Zn -2.80 0.79 0.48; O 0.38 -1.85 2.63; Ga -0.86 3.00 0.86; O 0.06 2.46 2.38", "H's_wavenumbers_cm⁻¹": [1312, 1037, 806], "highest_filled_Kohn–Sham_level_with_over_8%_on_H,_where_near_or_over_the_valence_edge_eV": {"r²SCAN": -1.18, "HSE06": -2.11, "DD-PBE0": -3.05, "HISS": -2.95, "HSE06, relaxed": -2.21}, "of_which_the_images'_correction_in_r²SCAN_eV": 0.11, "a_lower_form_one_hop_away": {"hop": "from H on metal to a hydroxyl", "barrier_in_r²SCAN_eV": 1.14}, "to_add_for_a_free_energy_eV": {"for its H, against 0.05 bar of H₂": {"100 °C": 0.31, "250 °C": 0.44}}}, {"charge": "−1", "searched_as": "a hydroxyl beside two trapped electrons", "starting_structures": "101, of which 32 gave electrons to the conduction band, 15 went to another place or bonding and 6 trapped their charge elsewhere in the film", "hydrogen_is": "a hydroxyl", "hydrogen": [{"nearest_O_Å": 1.021, "next_O_Å": 1.49, "between_those_O_Å": 2.48, "nearest_O's_metals": "In at 2.20 Å (5 O), In at 2.32 Å (4 O), In at 2.33 Å (6 O)", "Bader_charge_e": 0.63}], "trapped_electrons": {"of_the_highest_filled_level": "In with 3 O has 19% (and gains 0.59 e), In with 4 O has 17% (and gains 0.49 e)", "closest_of_those_metals": "In–In at 2.77 Å, against 3.43 in the perfect film"}, "from_the_chosen_site_Å": 0.64, "film's_change": {"furthest_move": "O by 2.45 Å", "move_over_0.5_Å": "4 O, 2 In and 1 Ga", "bonds_broken": "4 In–O", "bonds_made": "2 In–O and 1 Zn–O"}, "atoms_within_3.5_Å_xyz": "H 0.00 0.00 0.00; O 0.70 0.40 0.63; O -1.07 -0.91 -0.49; In -1.06 0.84 2.07; In 2.24 -1.34 0.56; O -2.15 1.62 0.08; Ga -1.07 -2.49 0.55; In -0.13 -1.72 -2.20; In 2.08 2.02 0.04; O 0.57 -2.51 1.50; O 1.01 2.50 -1.57; In -1.02 2.68 -1.38; O 2.05 -1.87 -1.66; In -2.94 0.08 -1.36; O -1.74 1.16 -2.61; O 3.35 0.31 -0.37; O 0.59 0.61 3.38", "H's_wavenumbers_cm⁻¹": [2627, 1245, 1001], "trapped_electrons'_Kohn–Sham_level_eV": {"r²SCAN": -0.73, "HSE06": -1.39, "DD-PBE0": -2.26, "HISS": -1.97, "HSE06, relaxed": -1.5}, "of_which_the_images'_correction_in_r²SCAN_eV": 0.09, "relaxed_at_+1,_in_r²SCAN_at_the_lower_cutoff": {"over_the_form_given_at_+1_eV": 1.77, "film's_furthest_atom_from_its_first_place_Å": 2.41}}], "level_(+1/−1)_from_the_conduction_edge_eV": {"r²SCAN": 0.46, "HSE06": 0.22, "DD-PBE0": -0.2, "HISS": -0.17, "HSE06, relaxed": 0.17}, "that_level_with_each_form_at_−1_eV": {"searched as H⁻ on metal": {"r²SCAN": 0.69, "HSE06": 0.52, "DD-PBE0": 0.11, "HISS": 0.15, "HSE06, relaxed": 0.46}, "searched as a hydroxyl beside two trapped electrons": {"r²SCAN": 0.46, "HSE06": 0.22, "DD-PBE0": -0.2, "HISS": -0.17, "HSE06, relaxed": 0.17}}, "that_level_with_the_lower_forms_one_hop_away_eV": {"r²SCAN": 0.46, "HSE06": 0.22, "DD-PBE0": -0.2, "HISS": -0.17, "HSE06, relaxed": 0.17}, "stable_charge_at_the_conduction_edge,_before_any_hop": {"r²SCAN": "+1", "HSE06": "+1", "DD-PBE0": "−1", "HISS": "−1", "HSE06, relaxed": "+1"}, "those_methods_agree_on_it": false, "notes": ["Adding this defect and undoing it lowered the cell by 0.13 eV in r²SCAN, so the search began again from the lower cell, in which the chosen O may have moved, and all values are counted from that."], "note_on_the_runs": "A run of rough relaxations has up to four, with the time of all and the steps of the longest.", "run_times": ["rough r²SCAN relaxations of a search, in our DFT code, 62 runs (168 to 169 atoms): 41 to 585 s each on 8 vCPUs (AMD EPYC, Intel Xeon).", "relaxations with a learned potential, and not DFT, 4 runs (169 atoms): 8 to 9 s each on one shared H100.", "r²SCAN relaxation and single point, in our DFT code, 4 runs (168 to 169 atoms): 236 to 297 s each on 8 vCPUs (AMD EPYC).", "single points in HSE06, DD-PBE0, HISS, with the search for lower states, in our DFT code, 3 runs (168 to 169 atoms): 40 to 53 s each on one H200.", "HSE06 relaxation and single point, in our DFT code, 3 runs (168 to 169 atoms): 21 to 29 s each on one H200.", "r²SCAN force constants by finite differences, in our DFT code, 3 runs (169 atoms): 283 to 1,237 s each on 8 vCPUs (AMD EPYC, Intel Xeon).", "the molecule H₂ in each method, in our DFT code (2 atoms): 50 s on one H200.", "rough r²SCAN relaxations of a search, in our DFT code, 28 runs (168 to 169 atoms): 118 to 3,744 s each on 4 vCPUs (AMD EPYC, Intel Xeon).", "single points in HSE06, DD-PBE0, HISS, with the search for lower states, in our DFT code (169 atoms): 49 s on one H100.", "HSE06 relaxation and single point, in our DFT code (169 atoms): 26 s on one H100.", "single points in r²SCAN, HSE06, DD-PBE0, HISS, with the search for lower states, in our DFT code (168 atoms): 146 s on one H200.", "single points in HSE06, with the search for lower states, in our DFT code (168 atoms): 46 s on one H200.", "r²SCAN relaxation and single point, in our DFT code (168 atoms): 15 s on one H200."]}